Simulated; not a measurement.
{"formula": "Ba2Mg2Al15", "space_group": "R-3m", "property": "optical response and colour of a metal", "method": {"name": "r²SCAN", "program": "dft", "known_error": "In our tests on 21 metals, its reflectance near 633 nm missed the measured one by 4 percentage points in the median, but by 19 to 28 in copper, TiN and AuAl₂, and in an earlier test by 38 in VN."}, "notes": ["The spectrum is that of independent particles, without local fields or spin–orbit coupling. The free electrons' damping isn't calculated, but taken as 0.1 eV. The transitions between bands are smeared by 0.1 eV, and their lifetimes, which would smooth peaks and dips, are left out.", "A reflectance is a flat surface's at normal incidence, and the colour is that of its mirror reflection in daylight. They and ε are means over polarisations. The film is free-standing and has that mean ε, and the sunlight is AM1.5G. The sphere is far smaller than the wavelength, and a value for a range is a mean over photon energy. The dip is the lowest clear local minimum from 390 to 750 nm, and its place is only rough.", "The lowest plasmon is taken as the first energy at which ε₁ rises through zero with an ε₂ under 2, or under 5 if that zero is sharp. The strongest peak of energy loss can lie far higher. Over 8 eV ε₁ often grazes zero, so the plasmon can be many eV wide, and another zero could have counted. Its energy hasn't been tested against measurement."], "structure": {"cell": {"a": 9.65, "c": 14.173}, "sites": [["Ba", "6c", 0, 0, 0.344], ["Mg", "6c", 0, 0, 0.1016], ["Al", "9d", 0.5, 0, 0.5], ["Al", "18f", 0.2851, 0, 0], ["Al", "18h", 0.1661, 0.8339, 0.4874]], "relaxed_in": "r²SCAN", "starting_structure": "a calculated one from the Alexandria database"}, "values": {"unscreened_plasma_energy_of_free_electrons_eV": 4.68, "least_unscreened_plasma_energy_over_polarisations_eV": 4.4, "polarisation_of_plasmon_and_onset": "along c", "lowest_plasmon_eV": 12.74, "interband_onset_eV": null, "reflectance_percent": {"450 nm": 77, "550 nm": 76, "633 nm": 77, "650 nm": 77}, "permittivity_at_633_nm": {"ε1": -25, "ε2": 29}, "dip_in_reflectance": {"wavelength_nm": 560, "reflectance_percent": 76}, "interband_ε2": {"0.5 eV": 197, "0.75 eV": 105, "1 eV": 75, "1.25 eV": 53, "1.5 eV": 42, "2 eV": 27, "3 eV": 13, "5 eV": 3.0}, "plasmonic_quality_−ε1/ε2_at_633_nm": 0.86, "colour_CIELAB": {"L*": 90, "a*": 0, "b*": 0, "C*": 1}, "sunlight_absorbed_by_an_opaque_piece_percent": 21, "daylight_through_a_10_nm_film_percent": 13, "width_of_hyperbolic_range_eV": 0.0, "absorption_of_a_small_sphere_in_water_um2_per_um3": {"400 to 700 nm": 7.7, "700 to 1350 nm": 2.2}, "mean_interband_ε2_from_800_to_2500_nm": 84}, "ground_state": {"method": "r²SCAN", "program": "dft", "energy_above_hull_meV_per_atom": 29, "magnetic_order": "none"}, "notes_on_the_results": {"notes": ["The free electrons' plasma energy is 4.68 eV (4.4 across c and 5.2 along c). The plasmon is given for light polarised along c, where the crystal conducts best. With the transitions between bands, the lowest plasmon lies at 12.74 eV, where that polarisation's ε₁ rises through zero and ε₂, with the free electrons' part, is 0.12.", "For light polarised along c, the ε₂ of the transitions between bands is already over 1 at 0.3 eV, the lowest energy that is looked at, so no onset is given. A clear window, in which it stays under 1 just above the plasmon, is looked for only where the plasmon lies under 5 eV.", "At 633 nm, depending on the polarisation, it reflects 73% across c and 83% along c, a contrast of 9 points by the unrounded values.", "The absorption of a small sphere of it in water has no strong, clear peak between 0.5 and 5 eV, but rises to 86 μm² per μm³ by 5 eV. The sphere's plasmon needs ε₁ near −3.5 and a small ε₂."]}, "run_times": {"this_property": ["r²SCAN single point with independent-particle optics (19 atoms, 175 k-points, 119 empty bands, k·p interpolation between the k-points): 17 min on 4 vCPUs (AMD EPYC)."]}}